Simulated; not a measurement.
{"material": "amorphous SiO₂/largely crystalline HfO₂ with an oxide layer of 50% U and 50% Zr", "family": "dipole layers between amorphous silica and largely crystalline hafnia", "design": {"dopant": "U", "codopant": "Zr", "share": 50}, "added_cations_1e14_per_cm2": {"U": 3.63, "Zr": 3.63}, "method": "Learned potentials made this structure. NEP89 quenched the two films, and PET-MAD relaxed them, and then, with every mass set to 25 u, melted the middle of the stack at 5000 K, held it at 3200 K for 4.5 ps, cooled it to 1400 K in 9 ps and then to 100 K, and relaxed it. r²SCAN at 500 eV (PAW, Γ point, dipole correction) then relaxed it for up to 12 steps, towards 0.12 eV/Å. Atoms tagged 0 stayed where the potentials put them, and those tagged 2 moved as one body. The undoped stacks' and crystalline oxides' values were calculated beforehand in the DFT code, with the same PAW files. A threshold shift is the vacuum step of a blank, which is the same stack with a layer of HfO₂, less this stack's.", "check_against_measurements": "This method missed its check: for six elements, differences between mean shifts were 0.32 V off, where 0.25 was allowed and predicting no change gives 0.44. That supports a large change's direction, and not its size. The other quantities are unchecked. No measured shift was compared for U. No measured shift was compared for Zr.", "limits": "There is no silicon channel, gate metal or fixed charge, and the layer was put at the interface by hand. The potentials have no explicit long-range electrostatics. PET-MAD's energies favour large dipoles more than r²SCAN's do, so it probably exaggerates differences between layers. The slab's free faces can set its gap. The melt's height is fixed by an assumed volume for each oxide, which the added thickness mostly repeats.", "note": "This is one small glass. Its step scatters from glass to glass by 0.6 to 1.2 V, depending on the layer, so only the mean of many is a prediction. A state's shares are as the DFT code divides it among the atoms, and another division would give other shares.", "zero_of_the_shifts": "The blank only adds HfO₂ to HfO₂, which should shift nothing, yet its vacuum step lies 0.26 ± 0.05 V from that of the stack with no layer, for an unknown cause. So the zero of these shifts is unsure by about that much, and those from the blank were mostly more negative than the measured ones. This layer's mean shift is negative from the blank and positive from the stack with no layer, so the calculation doesn't show which way it moves a threshold.", "threshold_shift_of_all_cells_V": {"mean": -0.184, "standard_error": 0.067, "cells": 123, "mean_from_the_stack_with_no_layer": 0.084}, "r2SCAN": {"vacuum_step_hafnia_less_silica_eV": -0.601, "slab_gap_eV": 1.263, "highest_filled_state_shares": {"O": 0.95, "Si": 0.0, "Hf": 0.05, "Zr": 0.0, "U": 0.0}, "lowest_empty_state_shares": {"O": 0.1, "Si": 0.0, "Hf": 0.0, "Zr": 0.0, "U": 0.89}, "threshold_shift_V": -1.24, "largest_force_left_eV_per_angstrom": 0.09, "dopants": {"U": {"effective_coordination_number": 4.7, "oxygen_bond_angstrom": 2.039, "share_of_its_oxygens_on_Si": 0.24, "share_of_its_oxygens_on_Hf": 0.57}, "Zr": {"effective_coordination_number": 4.74, "oxygen_bond_angstrom": 2.059, "share_of_its_oxygens_on_Si": 0.32, "share_of_its_oxygens_on_Hf": 0.58}}, "Si_O_Si_bridges": 41, "oxygens_on_one_Si": 14, "O_O_bonds": 0}, "structure_from_the_learned_potentials": {"cell_angstrom": [10.5, 10.5, 30.0], "elements": "O Si O Si O O Si Si O Si O Si O O O O Si O O O O Si Si O O O Si O O O O O Si O O O O Si O O O O Si O O Si Si Si O O O Si O O Si O O O O O O Si Si O O O O O Si Si Si Si O Hf O O Hf O O O Hf Hf O O O Hf O Hf O Hf O O Hf O O O O Hf O O O O O Hf Hf O O Hf Hf O O Hf Hf O Hf O O Hf O O O O O O O O Hf O Hf O Hf O O O O O O Hf O O O Hf Hf Hf O O O O O O Zr O O Zr O O Zr Zr O O U O O U O O U O O O O U", "tags": "0011100001111100010101111001100101010111011010111111001101100000000000111122222221121211112122221211111121212222222221211112222111221212111121111111111111111111111111111111", "positions_angstrom": [[10.264, 2.8, 5.447], [2.263, 7.018, 6.991], [6.477, 4.507, 14.505], [8.111, 0.119, 12.08], [3.303, 8.733, 10.574], [3.798, 2.827, 8.236], [10.419, 5.594, 7.487], [8.931, 3.667, 5.956], [3.517, 6.931, 5.988], [6.712, 5.627, 15.651], [5.592, 1.692, 9.965], [4.078, 2.282, 9.741], [7.498, 4.214, 11.496], [9.369, 9.694, 12.55], [2.628, 7.058, 8.572], [5.298, 7.05, 7.812], [6.586, 6.3, 8.404], [8.331, 1.722, 12.352], [7.691, 7.498, 8.469], [8.756, 6.406, 10.565], [1.378, 5.684, 6.808], [1.28, 4.828, 15.93], [2.801, 10.27, 11.007], [9.156, 2.667, 10.026], [1.169, 10.21, 11.032], [4.754, 1.205, 6.295], [3.985, 2.627, 6.632], [7.691, 0.191, 10.463], [0.1, 6.482, 13.149], [5.816, 10.239, 8.266], [1.142, 0.468, 6.077], [9.269, 3.135, 18.837], [9.658, 3.0, 8.517], [3.162, 0.958, 9.984], [2.437, 2.69, 6.084], [1.6, 4.594, 11.928], [10.167, 6.987, 8.263], [7.327, 5.782, 11.13], [3.727, 3.485, 10.733], [9.26, 8.078, 19.252], [7.506, 3.908, 5.17], [1.046, 7.744, 10.406], [6.218, 0.194, 9.782], [3.308, 9.922, 7.387], [9.783, 3.9, 12.445], [5.055, 7.336, 6.225], [0.535, 9.244, 9.88], [9.043, 7.436, 9.344], [6.289, 5.742, 9.869], [7.805, 0.465, 16.011], [9.458, 8.939, 9.781], [3.193, 4.646, 11.74], [1.452, 8.335, 6.483], [1.031, 9.946, 8.484], [2.595, 7.305, 10.15], [3.568, 10.466, 12.404], [5.306, 8.948, 6.001], [3.336, 6.101, 10.924], [6.707, 6.862, 12.159], [5.923, 6.235, 5.359], [10.247, 4.506, 8.669], [1.723, 9.815, 7.062], [6.281, 4.722, 5.931], [6.855, 5.044, 7.42], [4.933, 3.802, 6.003], [8.547, 2.899, 7.338], [9.44, 5.187, 6.266], [0.447, 2.175, 7.932], [0.943, 2.064, 6.362], [4.836, 10.209, 6.96], [0.43, 4.886, 13.008], [8.7, 3.107, 11.566], [4.107, 0.025, 21.173], [0.571, 9.272, 19.505], [0.581, 6.452, 24.767], [0.576, 8.893, 24.829], [9.33, 2.505, 24.406], [2.326, 6.501, 22.808], [4.076, 6.45, 24.766], [2.328, 1.253, 22.824], [2.327, 7.747, 24.398], [0.528, 4.225, 19.076], [4.104, 7.327, 13.129], [9.327, 9.226, 23.015], [5.593, 8.529, 19.512], [5.83, 2.505, 24.406], [4.754, 9.398, 14.454], [7.613, 9.353, 19.492], [2.701, 8.286, 19.74], [2.214, 6.614, 20.694], [5.824, 6.505, 22.808], [4.975, 1.734, 15.032], [0.58, 5.088, 23.29], [2.328, 3.971, 23.009], [7.578, 8.893, 24.83], [0.578, 3.65, 24.825], [7.593, 7.895, 21.008], [9.327, 7.749, 24.399], [1.642, 2.577, 19.387], [5.57, 9.87, 16.828], [2.193, 5.508, 18.942], [5.801, 5.615, 18.914], [9.408, 5.649, 18.856], [9.253, 6.672, 20.718], [4.078, 10.34, 23.306], [4.07, 2.561, 20.897], [9.33, 6.501, 22.812], [2.048, 1.703, 17.4], [7.579, 10.341, 23.309], [5.829, 3.976, 23.011], [7.579, 1.208, 24.783], [2.328, 2.503, 24.407], [0.578, 10.34, 23.307], [9.332, 3.971, 23.007], [7.581, 5.087, 23.288], [0.581, 1.206, 24.783], [4.076, 8.892, 24.827], [2.423, 1.198, 20.693], [4.079, 1.206, 24.782], [9.212, 8.323, 15.294], [7.578, 5.366, 20.942], [3.964, 2.851, 17.051], [4.088, 5.911, 21.11], [5.829, 9.23, 23.019], [7.581, 3.65, 24.821], [5.828, 1.257, 22.824], [5.827, 7.748, 24.398], [6.689, 3.019, 19.994], [7.556, 4.408, 18.618], [6.982, 0.635, 18.602], [4.077, 5.087, 23.29], [2.327, 9.226, 23.016], [9.402, 0.018, 19.164], [9.329, 1.252, 22.826], [0.853, 0.039, 21.186], [7.576, 6.453, 24.761], [2.127, 0.119, 18.924], [5.576, 1.497, 17.105], [7.233, 0.091, 21.121], [4.528, 0.916, 18.774], [4.077, 3.648, 24.823], [9.606, 7.334, 17.243], [3.93, 9.33, 18.464], [5.928, 6.715, 20.64], [7.077, 2.886, 17.331], [1.085, 3.699, 17.111], [0.541, 5.159, 21.012], [5.622, 9.469, 10.708], [6.894, 9.889, 12.97], [0.368, 6.07, 16.352], [3.919, 5.766, 17.744], [3.907, 7.614, 17.405], [2.201, 1.684, 15.043], [4.552, 3.818, 14.995], [0.178, 1.199, 17.049], [7.889, 5.568, 16.771], [8.873, 1.406, 17.815], [10.439, 8.424, 13.708], [1.598, 9.319, 14.211], [2.898, 5.1, 15.933], [5.688, 1.468, 20.6], [3.15, 0.013, 16.712], [0.609, 8.481, 17.646], [5.265, 8.473, 12.411], [0.514, 7.763, 20.945], [0.861, 4.306, 14.461], [7.094, 9.188, 15.633], [6.597, 7.229, 15.166], [7.75, 8.511, 17.436], [5.311, 5.22, 16.401], [3.906, 4.375, 13.162], [3.273, 0.179, 14.633]]}, "structure_after_r2SCAN": {"cell_angstrom": [10.5, 10.5, 30.0], "elements": "O Si O Si O O Si Si O Si O Si O O O O Si O O O O Si Si O O O Si O O O O O Si O O O O Si O O O O Si O O Si Si Si O O O Si O O Si O O O O O O Si Si O O O O O Si Si Si Si O Hf O O Hf O O O Hf Hf O O O Hf O Hf O Hf O O Hf O O O O Hf O O O O O Hf Hf O O Hf Hf O O Hf Hf O Hf O O Hf O O O O O O O O Hf O Hf O Hf O O O O O O Hf O O O Hf Hf Hf O O O O O O Zr O O Zr O O Zr Zr O O U O O U O O U O O O O U", "tags": "0011100001111100010101111001100101010111011010111111001101100000000000111122222221121211112122221211111121212222222221211112222111221212111121111111111111111111111111111111", "positions_angstrom": [[10.264, 2.8, 5.447], [2.263, 7.018, 6.991], [6.422, 4.974, 14.341], [8.108, 0.287, 12.022], [3.289, 8.875, 10.544], [3.798, 2.827, 8.236], [10.419, 5.594, 7.487], [8.931, 3.667, 5.956], [3.517, 6.931, 5.988], [6.635, 6.174, 15.406], [5.489, 1.683, 10.018], [4.013, 2.338, 9.75], [7.43, 4.28, 11.516], [9.37, 9.863, 12.442], [2.628, 7.058, 8.572], [5.298, 7.05, 7.812], [6.586, 6.3, 8.404], [8.345, 1.866, 12.348], [7.691, 7.498, 8.469], [8.715, 6.428, 10.569], [1.378, 5.684, 6.808], [1.203, 5.385, 15.702], [2.728, 10.387, 10.963], [9.124, 2.721, 10.022], [1.104, 10.259, 11.03], [4.754, 1.205, 6.295], [3.985, 2.627, 6.632], [7.668, 0.305, 10.424], [0.023, 6.775, 12.954], [5.816, 10.239, 8.266], [1.142, 0.468, 6.077], [9.154, 3.731, 18.621], [9.658, 3.0, 8.517], [3.012, 1.075, 9.928], [2.437, 2.69, 6.084], [1.54, 4.885, 11.723], [10.167, 6.987, 8.263], [7.266, 5.842, 11.122], [3.657, 3.592, 10.683], [9.127, 8.678, 19.029], [7.506, 3.908, 5.17], [1.062, 7.797, 10.391], [6.176, 0.219, 9.788], [3.308, 9.922, 7.387], [9.77, 4.108, 12.336], [5.055, 7.336, 6.225], [0.507, 9.273, 9.875], [9.039, 7.44, 9.341], [6.255, 5.743, 9.854], [7.757, 1.022, 15.805], [9.439, 8.95, 9.773], [3.14, 4.821, 11.613], [1.452, 8.335, 6.483], [1.031, 9.946, 8.484], [2.622, 7.428, 10.12], [3.526, 10.69, 12.318], [5.306, 8.948, 6.001], [3.443, 6.288, 10.905], [6.607, 6.971, 12.078], [5.923, 6.235, 5.359], [10.247, 4.506, 8.669], [1.723, 9.815, 7.062], [6.281, 4.722, 5.931], [6.855, 5.044, 7.42], [4.933, 3.802, 6.003], [8.547, 2.899, 7.338], [9.44, 5.187, 6.266], [0.447, 2.175, 7.932], [0.943, 2.064, 6.362], [4.836, 10.209, 6.96], [0.379, 5.18, 12.82], [8.683, 3.24, 11.539], [3.943, 0.625, 20.914], [0.443, 9.854, 19.29], [0.433, 7.064, 24.531], [0.428, 9.506, 24.592], [9.182, 3.118, 24.17], [2.178, 7.113, 22.572], [3.928, 7.063, 24.529], [2.18, 1.866, 22.588], [2.178, 8.359, 24.161], [0.428, 4.806, 18.869], [4.105, 7.456, 13.248], [9.179, 9.838, 22.779], [5.478, 9.124, 19.297], [5.681, 3.118, 24.17], [4.691, 9.724, 14.341], [7.492, 9.939, 19.277], [2.572, 8.878, 19.552], [2.08, 7.195, 20.47], [5.676, 7.117, 22.571], [4.918, 2.171, 14.845], [0.432, 5.701, 23.054], [2.179, 4.584, 22.773], [7.43, 9.506, 24.594], [0.43, 4.263, 24.588], [7.466, 8.489, 20.788], [9.179, 8.362, 24.162], [1.543, 3.167, 19.153], [5.524, 10.433, 16.588], [2.066, 6.12, 18.696], [5.68, 6.216, 18.666], [9.335, 6.248, 18.603], [9.128, 7.272, 20.489], [3.93, 10.953, 23.07], [3.959, 3.178, 20.642], [9.182, 7.114, 22.575], [1.941, 2.262, 17.181], [7.431, 10.954, 23.072], [5.681, 4.589, 22.775], [7.431, 1.821, 24.547], [2.18, 3.116, 24.17], [0.43, 10.953, 23.071], [9.183, 4.584, 22.771], [7.433, 5.7, 23.052], [0.433, 1.819, 24.547], [3.928, 9.504, 24.59], [2.266, 1.795, 20.482], [3.931, 1.818, 24.546], [9.117, 8.851, 15.156], [7.452, 5.963, 20.658], [3.89, 3.413, 16.793], [3.957, 6.507, 20.857], [5.681, 9.842, 22.783], [7.433, 4.263, 24.585], [5.68, 1.87, 22.588], [5.679, 8.36, 24.161], [6.535, 3.634, 19.717], [7.446, 4.997, 18.398], [6.89, 1.236, 18.365], [3.929, 5.7, 23.053], [2.179, 9.839, 22.779], [9.277, 0.593, 18.899], [9.181, 1.865, 22.589], [0.691, 0.648, 20.94], [7.428, 7.066, 24.525], [2.003, 0.71, 18.713], [5.522, 2.047, 16.892], [7.083, 0.694, 20.869], [4.421, 1.484, 18.526], [3.929, 4.261, 24.586], [9.517, 7.856, 17.056], [3.802, 9.896, 18.309], [5.802, 7.303, 20.407], [6.973, 3.487, 17.078], [0.98, 4.299, 16.909], [0.414, 5.749, 20.778], [5.649, 9.483, 10.734], [6.899, 10.117, 12.966], [0.268, 6.668, 15.972], [3.822, 6.37, 17.519], [3.79, 8.219, 17.203], [2.141, 2.094, 14.803], [4.5, 4.3, 14.866], [0.089, 1.794, 16.813], [7.788, 6.148, 16.546], [8.774, 2.014, 17.582], [10.452, 8.686, 13.649], [1.594, 9.673, 14.089], [2.812, 5.668, 15.728], [5.546, 2.075, 20.366], [3.032, 0.516, 16.533], [0.524, 8.989, 17.456], [5.26, 8.587, 12.509], [0.383, 8.35, 20.714], [0.848, 4.692, 14.287], [7.038, 9.733, 15.446], [6.563, 7.749, 14.807], [7.576, 8.961, 17.224], [5.201, 5.884, 16.13], [3.803, 4.606, 13.047], [3.228, 0.582, 14.488]]}, "run_times": ["melt and quench of 2 cells with the learned potential PET-MAD, 64 runs (172 atoms): 4,223 to 6,069 s each on 4 vCPUs (AMD EPYC).", "r²SCAN relaxation, 127 runs (172 atoms): 439 to 5,403 s each on 16 vCPUs (AMD EPYC, Intel Xeon).", "HSE06 single point, 4 runs (172 atoms): 706 to 1,193 s each on 16 vCPUs (AMD EPYC, Intel Xeon)."]}